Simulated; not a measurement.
{"formula": "BaAgIrF6", "space_group": "P312", "property": "lattice thermal conductivity", "of": {"temperature_K": 300}, "method": {"name": "harmonic phonons by finite displacements in r²SCAN", "program": "Our DFT code for the forces and phonopy 4.13 for the interpolation, with our own scripts for the force constants and sums", "known_error": "In our tests of r²SCAN, 11 of 136 crystals with a measured structure had an imaginary mode, and in 7 crystals whose lowest mode was at 20i to 73i cm⁻¹, VASP's lay within 9 cm⁻¹ of it."}, "notes": ["The values leave out spin–orbit coupling.", "The remaining notes are on the crystal's structure and ground state.", "r²SCAN puts Cu's and Ag's filled d levels too high, so such a compound's gap is typically 1 to 2 eV too narrow, and can close.", "With spin–orbit coupling a gap in r²SCAN is usually too narrow, so it needn't be nearer the real one than the gap without."], "values": {"conductivity_W_per_m_K": null}, "structure": {"cell": {"a": 5.931, "c": 5.243}, "sites": [["Ag", "1a", 0, 0, 0], ["Ba", "1d", "1/3", "2/3", 0.5], ["Ir", "1e", "2/3", "1/3", 0], ["F", "6l", 0.3855, 0.0511, 0.785]], "relaxed_in": "r²SCAN", "starting_structure": "a calculated one from the Alexandria database"}, "ground_state": {"method": "r²SCAN", "program": "our DFT code", "energy_above_hull_meV_per_atom": 99, "magnetic_order": "none"}, "notes_on_the_results": {"notes": ["No conductivity was calculated, since the Boltzmann equation needs every phonon to be real.", "There are imaginary modes at 3 of the 4 wavevectors that were calculated. The lowest calculated mode is 41i cm⁻¹ at Γ. It has 44% of its kinetic energy on F, 28% on Ag, 17% on Ir and 11% on Ba. F moves furthest. So the crystal would distort at 0 K, unless zero-point motion prevents it. Heat can make such a structure stable, which harmonic phonons can't show."]}, "run_times": {"this_property": ["Our DFT code, r²SCAN single point, 13 runs (9 atoms, 192 k-points): 17 to 29 s each on 4 vCPUs, summing to 5.4 min.", "Our DFT code, r²SCAN single point, 34 runs (18 atoms, 96 k-points): 10 to 20 s each on 16 vCPUs (AMD EPYC), summing to 8.3 min.", "Our DFT code, r²SCAN DFPT permittivity and Born charges with their ground state (9 atoms, 5×5×5 k-mesh, further k-points of its own for the field's response): 10 s on 16 vCPUs (AMD EPYC).", "phonopy, phonon spectrum and thermal properties from given force constants (9 atoms): 3 s on 4 vCPUs (Intel Xeon).", "phonopy, phonon density of states from given force constants (9 atoms): 2 s on 4 vCPUs (Intel Xeon).", "Together these used 2.6 vCPU-hours."]}}